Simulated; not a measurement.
{"formula": "CsTlGeOS2", "space_group": "C2/m", "property": "Bader charges", "method": {"name": "r²SCAN+rVV10, with Bader's analysis of the density", "program": "our DFT code", "known_error": "In our tests on over 100 crystals, our DFT code's and VASP's mean charges of an element differed by 0.01 e in the median, and by about 0.3 e at most, in perchlorates, where our DFT code's match a calculation with all the electrons."}, "notes": ["A Bader charge is not an oxidation state: in a salt it's usually smaller, and in an alloy it also counts how the atoms share the space.", "Our own script averages the atoms' charges, and gives any maximum of the density on a bond between two like atoms of a non-metal or metalloid to those atoms.", "The values leave out spin–orbit coupling.", "The remaining notes are on the crystal's structure and ground state.", "The gap in r²SCAN+rVV10 is typically 20 to 30% too narrow, by our tests.", "With spin–orbit coupling a gap in r²SCAN+rVV10 is usually too narrow, so it needn't be nearer the real one than the gap without."], "structure": {"cell": {"a": 13.205, "b": 6.696, "c": 9.911, "beta": 131.3}, "sites": [["Cs", "4i", 0.2361, 0, 0.1321], ["Tl", "4i", 0.0952, 0, 0.3733], ["Ge", "4i", 0.3955, 0, 0.8247], ["O", "4g", 0, 0.3107, 0], ["S", "4i", 0.1932, 0, 0.7301], ["S", "4i", 0.4068, 0, 0.6177]], "relaxed_in": "r²SCAN+rVV10", "starting_structure": "a calculated one from the Open Quantum Materials Database"}, "values": {"mean_charges_e": {"Cs": 0.83, "Tl": 0.58, "Ge": 1.83, "O": -1.29, "S": -0.98}, "mean_basin_volumes_Å3": {"Cs": 37.2, "Tl": 31.6, "Ge": 11.0, "O": 17.2, "S": 33.8}}, "ground_state": {"method": "r²SCAN+rVV10", "program": "our DFT code", "energy_above_hull_meV_per_atom": 21, "magnetic_order": "none"}, "notes_on_the_results": {"notes": ["The remaining notes are on the crystal's structure and ground state.", "The crystal's relaxation began in space group P-1 with 12 atoms in the primitive cell, and ended within 0.03 Å of the higher symmetry of space group C2/m."]}, "run_times": {"this_property": ["Our DFT code, r²SCAN+rVV10 single point with Bader charges (12 atoms, 140 k-points): 25 s on 16 vCPUs (Intel Xeon)."]}}